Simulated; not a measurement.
{"formula": "Ti3PtN", "space_group": "Cmcm", "property": "plasma frequency and Fermi velocity", "method": {"name": "r²SCAN", "program": "The DFT code and BoltzTraP2 26.3.1", "known_error": "In our tests on 28 metals, its plasma frequencies missed the measured ones by 13% in the median and were mostly too high, most of all in the magnets Fe and FeSn, at 1.7 and 2.6 times the measured."}, "notes": ["BoltzTraP2 interpolated the bands from 1777 irreducible k-points. The sums over the Fermi surface are at 300 K, without spin–orbit coupling. The plasma frequency is Drude's, unscreened. All electrons are taken to have one mean free path λ, which isn't calculated. Correlations that make electrons heavier are left out."], "values": {"plasma_frequency_eV": 3.22, "rms_fermi_velocity_1e5_m_per_s": 2.83, "resistivity_times_mean_free_path_1e-16_ohm_m2": 14.7, "lowest_plasma_frequency_eV": 2.33, "highest_plasma_frequency_eV": 3.82, "resistivity_times_mean_free_path_along_best_axis_1e-16_ohm_m2": 11.7, "resistivity_times_mean_free_path_along_worst_axis_1e-16_ohm_m2": 23.8}, "structure": {"cell": {"a": 3.05, "b": 10.85, "c": 8.263}, "sites": [["Ti", "4c", 0, 0.0445, 0.25], ["Ti", "8f", 0, 0.375, 0.0503], ["Pt", "4c", 0, 0.747, 0.25], ["N", "4a", 0, 0, 0]], "relaxed_in": "r²SCAN", "starting_structure": "a calculated one from the Alexandria database"}, "ground_state": {"method": "r²SCAN", "program": "dft", "energy_above_hull_meV_per_atom": 39, "magnetic_order": "none"}, "notes_on_the_results": {"notes": ["The plasma frequency is 3.82 eV along a, 3.34 along c and 2.33 along b, with a root mean square of 3.22. On their own k-mesh, these sums have 0.68 states per eV and atom at the Fermi level.", "The resistivity times λ is 11.7 × 10⁻¹⁶ Ω m² along a, 12.9 along c and 23.8 along b, with a harmonic mean of 14.7.", "The remaining notes are on the crystal's structure and ground state.", "The crystal lies 39 meV per atom above another structure of this formula, one from Alexandria in space group R-3c."]}, "run_times": {"this_property": ["r²SCAN single point with band energies, 8 runs (10 atoms, 432 k-points): from 10 s (bands at 120 k-points) to 25 s (bands at 684 k-points) on 16 vCPUs (Intel Xeon), summing to 2.6 min.", "BoltzTraP2, band interpolation and Boltzmann transport, 4 runs (10 atoms, 7 bands): from 2 s (120 irreducible k-points) to 14 s (1,777 irreducible k-points) on 4 vCPUs (AMD EPYC), summing to 23 s.", "Together these used 43 vCPU-minutes."]}}